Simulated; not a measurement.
{"formula": "BaBi3Sb", "space_group": "P-1", "property": "Bader charges", "method": {"name": "r²SCAN+rVV10, with Bader's analysis of the density", "program": "our DFT code", "known_error": "In our tests on over 100 crystals, our DFT code's and VASP's mean charges of an element differed by 0.01 e in the median, and by about 0.3 e at most, in perchlorates, where our DFT code's match a calculation with all the electrons."}, "notes": ["Sites are numbered by element in the order of the structure's list, and are given only where an element's atoms differ by 0.05 e or more.", "A Bader charge is not an oxidation state: in a salt it's usually smaller, and in an alloy it also counts how the atoms share the space.", "Our own script averages the atoms' charges, and gives any maximum of the density on a bond between two like atoms of a non-metal or metalloid to those atoms.", "Electrons between the atoms, as in an electride, count as an atom's unless the density has a maximum there.", "The values leave out spin–orbit coupling."], "caution": "The crystal's structure or ground state is in some doubt; see the notes after the results.", "values": {"mean_charges_e": {"Ba": 1.28, "Bi": -0.21, "Sb": -0.64}, "charges_of_unlike_sites_e": {"Bi1": -0.19, "Bi2": -0.17, "Bi3": -0.28}, "mean_basin_volumes_Å3": {"Ba": 29.3, "Bi": 35.7, "Sb": 38.4}}, "structure": {"cell": {"a": 6.499, "b": 6.554, "c": 8.763, "alpha": 76.51, "beta": 75.33, "gamma": 81.2}, "sites": [["Ba", "2i", 0.2449, 0.235, 0.1793], ["Bi", "2i", 0.0376, 0.3065, 0.653], ["Bi", "2i", 0.3254, 0.841, 0.5548], ["Bi", "2i", 0.4558, 0.3713, 0.7396], ["Sb", "2i", 0.1798, 0.8363, -0.0035]], "relaxed_in": "r²SCAN+rVV10", "starting_structure": "a calculated one from the Alexandria database"}, "ground_state": {"method": "r²SCAN+rVV10", "program": "our DFT code", "energy_above_hull_meV_per_atom": 97, "magnetic_order": "none"}, "notes_on_the_results": {"notes": ["The remaining notes are on the crystal's structure and ground state.", "Started from a learned potential's guess instead, DFT relaxes the crystal into another form, with space group P-1 and 35.89 Å³ per atom, which is 16 meV per atom lower, and which the energy above the hull doesn't count."]}, "run_times": {"this_property": ["Our DFT code, r²SCAN+rVV10 single point with Bader charges (10 atoms, 280 k-points): 28 s on 16 vCPUs (AMD EPYC)."]}}